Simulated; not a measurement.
{"formula": "Mg2PuOsO8", "space_group": "Cmmm", "property": "refractive index and optical absorption", "method": {"name": "r²SCAN by independent particles, moved to HSE06's gap, without excitons, local fields, phonons or spin–orbit coupling", "program": "dft", "known_error": "We have no test on magnets, and in our tests on 54 other crystals with direct gaps over 1.2 eV, it missed the refractive index measured below the gap by 3% on average."}, "notes": ["Spin–orbit coupling, which is left out, splits a partly filled f shell, and may change the gap and this spectrum markedly.", "The onsets share the error of HSE06's gap. We have no test on such magnets, and in our tests on four magnetic dioxides of actinides HSE06 missed the measured gap by 0.3 eV on average.", "The remaining notes are on the crystal's structure and ground state.", "A partly filled 5f shell has several states in r²SCAN, and a calculation can end in one that is up to 0.1 eV per atom above the lowest, with another gap and another ranking of the magnetic orders.", "r²SCAN puts the filled 5f levels of plutonium too high and the empty ones too low, so the real gap may be much wider than r²SCAN's, as it was by 1.5 to 2 eV in our tests of three dioxides.", "r²SCAN can choose the wrong magnetic order, or give one to a crystal that really has none."], "caution": "Some of these results are doubtful; see the notes after them.", "values": {"refractive_index_at_long_wavelengths": 2.56, "electronic_permittivity": 6.55, "refractive_index_at_589_nm": 2.88, "refractive_index_at_589_nm_by_polarisation": {"along a": 2.94, "along b": 2.38, "along c": 3.28}, "birefringence_at_long_wavelengths": 0.543, "birefringence_at_589_nm": 0.925, "abbe_number": null, "onset_of_direct_absorption_at_1_per_μm_eV": 1.6, "onset_above_band_gap_eV": 0.34, "onset_of_direct_absorption_at_10_per_μm_eV": 2.09, "direct_absorption_at_589_nm_per_μm": 11, "efficiency_of_an_ideal_solar_cell_0.5_μm_thick_by_direct_absorption_percent": 23.2}, "structure": {"cell": {"a": 6.454, "b": 6.64, "c": 6.525}, "sites": [["Mg", "4k", 0, 0, 0.2616], ["Pu", "2b", 0.5, 0, 0], ["Os", "2c", 0.5, 0, 0.5], ["O", "4g", 0.1995, 0, 0], ["O", "4h", 0.2179, 0, 0.5], ["O", "8n", 0, 0.3069, 0.2839]], "relaxed_in": "r²SCAN", "starting_structure": "a calculated one from the Alexandria database"}, "ground_state": {"method": "r²SCAN", "program": "dft", "energy_above_hull_meV_per_atom": 30, "magnetic_order": "antiferromagnetic"}, "notes_on_the_results": {"notes": ["Every transition is moved up by 1.04 eV, which makes the least direct gap 1.39 eV, as in HSE06. The band gap in HSE06 is 1.27 eV, and without phonons nothing is absorbed between the two.", "The transition across r²SCAN's least direct gap is forbidden or nearly so: its Kane energy 2|p|²/m is under 0.01 eV. The first transition at that point whose mean Kane energy is 1 eV or more lies 2.34 eV higher.", "Some polarisation reaches 1 per μm at 1.59 eV, and at 1.72 eV all of them do, a spread of 0.13 eV. By axis, it is first reached at 1.62 eV along a, 1.60 eV along b and 1.60 eV along c.", "Up to 8 eV, the mean ε₂, smoothed by 0.1 eV, has peaks of 2.9 at 2.2 eV, 2.6 at 2.7 eV, 10 at 3.8 eV and 3.1 at 6.1 eV.", "Light of 589 nm lies above the direct gap, so the index there is the real part of a complex one, which we haven't tested and which can change fast with the wavelength. The mean index rises by 0.0182 from 656 to 486 nm, for an Abbe number of 103.0, which doesn't count, since the crystal absorbs at or near those wavelengths.", "Sunlight (AM1.5G) offers 36.9 mA/cm² above the band gap of 1.27 eV, of which a film 500 nm thick on a mirror, with no reflection at its front, absorbs 26.2 by direct transitions. With only the radiative loss of a perfect absorber with that gap, a film's efficiency would be 23.2%. That is as uncertain as the absorption near the edge.", "The shift exceeds the gap that it corrects, so the strength of the absorption near the edge is uncertain. Where that absorption is strong, the index is uncertain too, even at long wavelengths. In a magnet one shift for all transitions is crude, and those within an ion's own shell, which colour many such crystals, are missing. Its magnetic order, with its orbitals, has less symmetry than the given structure, and so adds to any difference between polarisations. Domains, or warmth, would average that part out. With Pu, spin–orbit coupling could lower the edge by anything from almost nothing to about 1.2 eV, and no value from this spectrum is corrected for that. If p, d or f levels of Pu and Os form a band edge, spin–orbit coupling mixes them, which can brighten a weak or forbidden transition, though not one that parity forbids, and can shrink the spread between polarisations. r²SCAN misplaces the f levels of Pu, so the transitions from or to them are unreliable.", "The order of its spins splits polarisations that the given structure makes alike, so the spread of the onsets is unsure, and the birefringence may owe something to that order.", "HSE06 can hold up moments and open a false gap in a compound of a 4d or 5d metal that is really a metal, as many ruthenates and molybdates are.", "The remaining notes are on the crystal's structure and ground state.", "The ground state's moments on plutonium are the spins alone, without the orbital moments that spin–orbit coupling brings. The real moments on plutonium, and their order, may be quite different, or they may vanish.", "In its magnetic order, a distortion shifts atoms by up to 0.01 Å, which is averaged out in the structure that is given.", "The ground state leaves out spin–orbit coupling, which is strong on Os, and can change or remove the moments, and with them the order and any gap.", "A further run with spin–orbit coupling ended with markedly other moments than the ground state's, which may or may not be the coupling's doing."]}, "run_times": {"this_property": ["HSE06 single point with band energies, 2 runs (24 atoms, 30 k-points, bands at 7 k-points, spin-polarised): 6.0 to 8.7 min each on 16 vCPUs (Intel Xeon).", "PBEsol+U single point, 2 runs (24 atoms, 18 k-points, spin-polarised): 18 to 25 s each on 4 vCPUs (Intel Xeon).", "PBEsol+U search for the lowest filling of the orbitals (24 atoms, 18 k-points, spin-polarised, light settings): 2.1 min on 4 vCPUs (Intel Xeon).", "r²SCAN single point with independent-particle optics, 2 runs (24 atoms, 320 k-points, spin-polarised): 3.4 min (1 k-point for the optics, 62 empty bands) and 38 min (99 empty bands, k·p interpolation between the k-points) on 16 vCPUs (Intel Xeon).", "Together these used 15 vCPU-hours."]}}